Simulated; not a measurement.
{"title": "The residual resistivity of Ni3Al (L12) with Ni on sites of Al, 12.0 for each 100 of all its sites, which is 48% of its Al sites", "composition, at.%": {"Al": 13.0, "Ni": 87.0}, "the perfect crystal": "Ni3Al (L12), Pm-3m (221)", "series": ["The residual resistivity of Ni3Al (L12) with Ni on sites of Al", "The residual resistivity of Ni3Al (L12) with defects, about 12 for each 100 of all the crystal's sites", "The residual resistivity of aluminides with the other element on sites of Al, about 12 for each 100 of all the crystal's sites"], "method": "The Kubo–Greenwood formula, summed by our own script on the levels and velocities of plane-wave PAW DFT in VASP 6.6.1, in PBEsol, r²SCAN and LDA, all on structures that PBEsol relaxed at 400 eV on 2×2×2 k-points. Each method has one self-consistent run on each cell, on 8 other inequivalent k-points, at 400 eV, with a Gaussian smearing of 0.1 eV and the PBE PAW datasets Al and Ni. The moments are collinear and began parallel, but were free to turn over, and no other magnetic order was tried. Each spin's resistivity is fitted alone, and the two are combined in parallel, as if no spin flipped. PBEsol comes first, since r²SCAN tends to overestimate metals' moments. Since weak moments are easily lost, each run's charge first settled without spin, and moments of 0.4 μB on each Ni then had 20 steps of plain mixing, before Pulay's. The atoms' relaxation lacked that care, and may have had smaller moments or none. A periodic cell conducts perfectly by itself, so each one's conductivity, as a mean over directions, was summed with an added scattering rate η of 0.1 to 0.5 eV (a Lorentzian's half width), and fitted to 1/(ρ + aη) + cη. The result is the cells' mean ρ, and the extrapolation is our own. The atoms are at rest, so it leaves out phonons, as well as grain boundaries, surfaces, spin–orbit coupling and localisation beyond the cell.", "structures found by": "Three supercells of different shapes each had 52 Al and 156 Ni sites. In each, 25 random Al atoms were replaced by Ni. Each cell was shaken and relaxed on the learned potential PET-MAD, and PBEsol then relaxed its atoms and its cell. The disorder is frozen in, and wasn't annealed. We didn't calculate whether the crystal would hold so much, or would hold it in this form, so a real film may instead have other defects, clusters or a second phase.", "our tests": "We compared about 680 of our results with about 3 defects for each 100 sites, in PBEsol, with the dilute limit by another method and program, which they needn't match exactly. In hosts with ample carriers, about 530 defects with no spin gave a median of 0.99 times that limit, with four fifths between 0.78 and 1.22 times, and all between 0.3 and 2.5. Another 70 weak scatterers, whose limit is under 5 µΩ·cm, gave 0.8 to 2.3 times, and 34 that were run with spin 0.2 to 1.9. In semimetals and other hosts with few carriers, 46 gave 0.1 to 3.3 times. That leaves out the cases that we call unresolved and ten whose guests lay in another place, and no larger amount was compared. The functionals share these errors, so their spread is no bound on them.", "lab check": "This method narrowly passed its lab check on crystals. r²SCAN (or PBEsol, for three with moments) was off by a factor of 1.32 on average, where our limit for passing is 1.35, against the measured residual resistivities of 21 crystals with 2 to 26% of vacancies or solutes. It gave 0.6 to 1.3 times the measured value, but 3.5 times for one nitride whose perfect crystal is unstable. It put in the right order all ten pairs that differ only in amount, and whose measured values differ by over 20%. None had interstitials or exchanged atoms, and none was of NiAl, TiN, Ru, Mo, Rh or Ir.", "doubts": ["Its moments began parallel, and its electrons' spins never flip. Unaligned moments or spin–orbit coupling could raise the value. r²SCAN tends to overestimate metals' moments.", "Some of these results are doubtful; see the notes after them."], "results": {"PBEsol": {"the residual resistivity, in µΩ·cm": 27.6, "the same from each cell alone, µΩ·cm": [25.3, 29.0, 28.5], "the same from η of 0.2 to 0.6 eV, µΩ·cm": 31.4, "the same for each spin alone, along the starting moments and against them, as a mean over the cells with spin, µΩ·cm": [48, 66], "the same for the perfect crystal, which should give zero, µΩ·cm": 3.1, "the perfect crystal's for each spin alone, µΩ·cm": [5.5, 7.1], "states at the Fermi level, per eV and atom": 1.4, "the perfect crystal's states there": 0.9, "mean and largest size of an atom's moment, μB": [0.33, 0.61], "each cell's net moment and the sum of its atoms' moments' sizes, μB": [[69.0, 69.5], [70.4, 71.0], [68.0, 68.6]]}, "r²SCAN": {"the residual resistivity, in µΩ·cm": 24.2, "the same from each cell alone, µΩ·cm": [22.5, 28.8, 21.4], "the same from η of 0.2 to 0.6 eV, µΩ·cm": 28.0, "the same for each spin alone, along the starting moments and against them, as a mean over the cells with spin, µΩ·cm": [32, 100], "the same for the perfect crystal, which should give zero, µΩ·cm": 2.1, "the perfect crystal's for each spin alone, µΩ·cm": [3.9, 4.8], "states at the Fermi level, per eV and atom": 0.95, "the perfect crystal's states there": 0.55, "mean and largest size of an atom's moment, μB": [0.49, 0.81], "each cell's net moment and the sum of its atoms' moments' sizes, μB": [[101.2, 102.3], [100.7, 101.8], [102.0, 103.1]]}, "LDA": {"the residual resistivity, in µΩ·cm": 27.8, "the same from each cell alone, µΩ·cm": [25.2, 28.5, 29.7], "the same from η of 0.2 to 0.6 eV, µΩ·cm": 32.2, "the same for each spin alone, along the starting moments and against them, as a mean over the cells with spin, µΩ·cm": [50, 62], "the same for the perfect crystal, which should give zero, µΩ·cm": 4.2, "the perfect crystal's for each spin alone, µΩ·cm": [8.0, 8.7], "states at the Fermi level, per eV and atom": 1.5, "the perfect crystal's states there": 1.2, "mean and largest size of an atom's moment, μB": [0.29, 0.56], "each cell's net moment and the sum of its atoms' moments' sizes, μB": [[59.2, 59.8], [60.7, 61.3], [58.9, 59.5]]}}, "the methods' range, as % of their mean": 14, "the resistivity over the number of defects for each 100 of all the sites, µΩ·cm": {"PBEsol": 2.3, "r²SCAN": 2.0, "LDA": 2.3}, "the relaxed cells, in PBEsol": {"density, g/cm³": 8.54, "the perfect crystal's density, g/cm³": 7.77, "swelling over the perfect crystal with as many sites, % by volume (unsure by 0.5 points or more)": -2.3, "the largest principal strain of any cell against the perfect crystal, at equal volumes, % (unsure by up to 2 points)": 0.1, "rms move of the atoms from their sites, Å": 0.02, "shortest and typical distance from an atom of the first element to the nearest of the second, Å": {"Al–Al": [3.45, 3.47], "Al–Ni": [2.45, 2.46], "Ni–Ni": [2.43, 2.44]}}, "the first cell": {"vectors, Å": [[-0.001, -10.472, -6.983], [0.001, -6.981, 10.474], [-13.946, 0.0, -0.001]], "atoms, Å": [["Al", -10.46, -13.97, -0.01], ["Al", -10.46, -13.96, 3.5], ["Al", -10.46, -10.47, -3.48], ["Al", -10.47, -10.47, 0.0], ["Al", -10.46, -10.46, 3.48], ["Al", -10.47, -6.99, -3.5], ["Al", -10.45, -6.98, 3.49], ["Al", -10.47, -3.49, 0.01], ["Al", -10.47, -3.5, 3.49], ["Al", -6.96, -13.96, 0.01], ["Al", -6.97, -13.97, 3.48], ["Al", -6.97, -10.47, -3.5], ["Al", -6.96, -10.47, 6.99], ["Al", -6.95, -6.97, 0.01], ["Al", -6.97, -6.98, 3.48], ["Al", -6.98, -3.49, -0.02], ["Al", -6.95, -10.47, -6.97], ["Al", -3.48, -10.47, 3.49], ["Al", -3.49, -10.47, 6.97], ["Al", -3.48, -3.5, 3.49], ["Al", -3.48, -17.44, 3.49], ["Al", -0.01, -13.97, 0.0], ["Al", 0.0, -13.97, 3.49], ["Al", -0.01, -10.47, -0.01], ["Al", -0.01, -10.47, 3.5], ["Al", -0.01, -10.46, 6.99], ["Al", -13.94, -3.5, -0.01], ["Ni", -10.46, -12.21, 1.74], ["Ni", -8.71, -13.96, 1.74], ["Ni", -8.69, -12.2, 0.0], ["Ni", -10.46, -12.2, 5.25], ["Ni", -8.7, -13.97, 5.24], ["Ni", -8.69, -12.19, 3.49], ["Ni", -10.46, -8.71, -1.73], ["Ni", -8.7, -10.47, -1.74], ["Ni", -8.7, -8.71, -3.49], ["Ni", -10.46, -8.7, 1.72], ["Ni", -8.68, -10.46, 1.74], ["Ni", -8.7, -8.72, -0.01], ["Ni", -10.46, -8.72, 5.26], ["Ni", -8.71, -10.47, 5.25], ["Ni", -8.7, -8.74, 3.49], ["Ni", -10.45, -10.47, 6.99], ["Ni", -10.47, -8.71, 8.72], ["Ni", -8.74, -3.49, -1.76], ["Ni", -8.73, -8.71, 6.99], ["Ni", -10.47, -5.24, -1.75], ["Ni", -8.71, -6.98, -1.75], ["Ni", -8.71, -5.24, -3.49], ["Ni", -10.46, -6.98, -0.02], ["Ni", -10.47, -5.26, 1.73], ["Ni", -8.72, -6.98, 1.73], ["Ni", -8.73, -5.25, 0.0], ["Ni", -10.46, -5.25, 5.25], ["Ni", -8.71, -6.98, 5.26], ["Ni", -8.7, -5.22, 3.49], ["Ni", -10.47, -6.98, 6.98], ["Ni", -10.46, -15.74, 1.74], ["Ni", -8.72, -6.98, 8.71], ["Ni", -8.71, -5.26, 6.98], ["Ni", -10.47, -1.73, 1.74], ["Ni", -8.7, -3.49, 1.76], ["Ni", -8.73, -1.73, 0.0], ["Ni", -10.47, -12.22, -1.75], ["Ni", -8.69, -3.49, 5.23], ["Ni", -8.7, -12.24, -3.49], ["Ni", -10.47, -6.99, 10.46], ["Ni", -10.47, -8.75, -5.25], ["Ni", -8.72, -10.48, -5.25], ["Ni", -8.73, -15.73, 3.49], ["Ni", -6.96, -12.19, 1.74], ["Ni", -5.2, -13.96, 1.73], ["Ni", -5.21, -12.2, 0.0], ["Ni", -6.96, -12.22, 5.24], ["Ni", -5.21, -13.96, 5.25], ["Ni", -5.22, -12.23, 3.49], ["Ni", -6.96, -8.72, -1.75], ["Ni", -5.21, -10.47, -1.74], ["Ni", -5.21, -8.71, -3.49], ["Ni", -6.95, -10.46, -0.02], ["Ni", -6.96, -8.75, 1.74], ["Ni", -5.23, -10.47, 1.73], ["Ni", -5.21, -8.74, 0.0], ["Ni", -6.96, -10.47, 3.5], ["Ni", -6.96, -8.72, 5.24], ["Ni", -5.23, -10.47, 5.23], ["Ni", -5.22, -8.72, 3.49], ["Ni", -6.96, -8.71, 8.71], ["Ni", -5.2, -3.49, -1.73], ["Ni", -5.22, -8.7, 6.99], ["Ni", -6.96, -6.98, -3.49], ["Ni", -6.96, -5.25, -1.76], ["Ni", -5.21, -6.98, -1.75], ["Ni", -5.22, -5.26, -3.48], ["Ni", -6.96, -5.22, 1.76], ["Ni", -5.2, -6.98, 1.75], ["Ni", -5.19, -5.23, 0.0], ["Ni", -6.96, -5.24, 5.24], ["Ni", -5.21, -6.98, 5.25], ["Ni", -5.22, -5.24, 3.49], ["Ni", -6.97, -6.98, 6.97], ["Ni", -6.96, -15.73, 1.73], ["Ni", -5.22, -6.98, 8.7], ["Ni", -5.21, -5.26, 6.98], ["Ni", -6.96, -1.76, 1.76], ["Ni", -5.21, -3.49, 1.74], ["Ni", -5.2, -1.76, 0.0], ["Ni", -6.94, -3.49, 3.5], ["Ni", -6.96, -12.21, -1.75], ["Ni", -5.21, -3.49, 5.24], ["Ni", -5.21, -12.22, -3.49], ["Ni", -6.96, -8.71, -5.22], ["Ni", -5.2, -10.47, -5.22], ["Ni", -5.2, -15.69, 3.49], ["Ni", -3.49, -13.97, -0.03], ["Ni", -3.49, -12.23, 1.73], ["Ni", -1.78, -13.97, 1.74], ["Ni", -1.78, -12.22, 0.0], ["Ni", -3.49, -13.97, 3.5], ["Ni", -3.48, -12.25, 5.24], ["Ni", -1.76, -13.96, 5.25], ["Ni", -1.77, -12.24, 3.49], ["Ni", -3.48, -10.47, -3.49], ["Ni", -3.48, -8.73, -1.75], ["Ni", -1.76, -10.47, -1.75], ["Ni", -1.75, -8.72, -3.49], ["Ni", -3.48, -10.46, 0.01], ["Ni", -3.48, -8.71, 1.74], ["Ni", -1.76, -10.47, 1.73], ["Ni", -1.76, -8.71, 0.0], ["Ni", -3.48, -8.69, 5.24], ["Ni", -1.75, -10.47, 5.24], ["Ni", -1.75, -8.69, 3.49], ["Ni", -3.48, -8.73, 8.73], ["Ni", -1.76, -3.49, -1.73], ["Ni", -1.74, -8.7, 6.99], ["Ni", -3.47, -6.98, -3.47], ["Ni", -3.48, -5.24, -1.73], ["Ni", -1.75, -6.98, -1.75], ["Ni", -1.75, -5.26, -3.49], ["Ni", -3.49, -6.99, -0.02], ["Ni", -3.48, -5.25, 1.73], ["Ni", -1.76, -6.98, 1.74], ["Ni", -1.76, -5.25, 0.0], ["Ni", -3.49, -6.97, 3.49], ["Ni", -3.48, -5.26, 5.25], ["Ni", -1.75, -6.98, 5.24], ["Ni", -1.74, -5.26, 3.49], ["Ni", -3.47, -6.98, 7.0], ["Ni", -3.48, -15.7, 1.73], ["Ni", -1.73, -6.98, 8.72], ["Ni", -1.75, -5.25, 6.98], ["Ni", -3.47, -3.49, 0.02], ["Ni", -3.48, -1.74, 1.75], ["Ni", -1.74, -3.5, 1.74], ["Ni", -1.74, -1.74, 0.0], ["Ni", -3.48, -12.2, -1.74], ["Ni", -1.75, -3.5, 5.23], ["Ni", -1.74, -12.2, -3.49], ["Ni", -3.48, -8.71, -5.22], ["Ni", -1.74, -10.47, -5.22], ["Ni", -1.75, -15.7, 3.49], ["Ni", -0.01, -12.22, 1.74], ["Ni", -12.2, -13.97, 1.75], ["Ni", -12.22, -12.22, 0.0], ["Ni", -0.01, -12.23, 5.25], ["Ni", -12.22, -13.97, 5.25], ["Ni", -12.21, -12.21, 3.49], ["Ni", -0.01, -10.46, -3.48], ["Ni", -0.01, -8.71, -1.76], ["Ni", -12.23, -10.47, -1.76], ["Ni", -12.24, -8.73, -3.49], ["Ni", -0.02, -8.7, 1.74], ["Ni", -12.22, -10.46, 1.74], ["Ni", -12.22, -8.69, -0.01], ["Ni", -0.01, -8.7, 5.24], ["Ni", -12.2, -10.46, 5.26], ["Ni", -12.22, -8.71, 3.49], ["Ni", -0.01, -8.69, 8.73], ["Ni", -12.2, -3.49, -1.76], ["Ni", -12.2, -8.71, 6.98], ["Ni", -0.01, -6.99, -3.5], ["Ni", -0.01, -5.26, -1.75], ["Ni", -12.23, -6.98, -1.74], ["Ni", -12.21, -12.22, 6.98], ["Ni", -0.03, -6.98, 0.0], ["Ni", -0.01, -5.26, 1.75], ["Ni", -12.22, -6.98, 1.73], ["Ni", -12.21, -5.27, -0.01], ["Ni", 0.0, -6.98, 3.49], ["Ni", -0.01, -5.26, 5.22], ["Ni", -12.22, -6.98, 5.25], ["Ni", -12.24, -5.25, 3.49], ["Ni", 0.0, -6.97, 6.98], ["Ni", -0.01, -15.74, 1.75], ["Ni", -12.22, -6.98, 8.73], ["Ni", -12.21, -5.26, 6.98], ["Ni", -0.01, -1.73, 1.76], ["Ni", -12.24, -3.5, 1.76], ["Ni", -12.22, -1.71, 0.0], ["Ni", -0.04, -3.5, 3.49], ["Ni", -0.02, -12.22, -1.77], ["Ni", -12.24, -3.5, 5.21], ["Ni", -12.25, -12.22, -3.49], ["Ni", -0.03, -10.47, -6.97], ["Ni", -0.01, -8.74, -5.22], ["Ni", -12.23, -10.47, -5.24], ["Ni", -12.21, -15.74, 3.49]]}, "notes_on_the_results": {"doubts": ["The perfect crystal should give zero, but gives 3.1 µΩ·cm in PBEsol and 4.2 µΩ·cm in LDA, as the fit can take low transitions between a crystal's own bands for scattering. This value may be too high by about as much.", "Any ferromagnetism of this crystal is weak, depends on the functional, and may not be the real crystal's."]}, "run_times": ["relaxations with the learned potential PET-MAD, and not DFT, 4 runs (208 atoms): 23 to 86 s each on 4 vCPUs (AMD EPYC, Intel Xeon).", "PBEsol test for moments, in VASP, 4 runs (208 atoms): 2,523 to 4,434 s each on 32 vCPUs (AMD EPYC, Intel Xeon).", "PBEsol relaxation, in VASP, 4 runs (208 atoms): 1,809 to 3,837 s each on 32 vCPUs (AMD EPYC, Intel Xeon).", "r²SCAN single point with optical matrix elements, in VASP, 6 runs (208 atoms): 9,948 to 15,632 s each on 32 vCPUs (AMD EPYC, Intel Xeon).", "PBEsol single point with optical matrix elements, in VASP, 6 runs (208 atoms): 6,521 to 11,796 s each on 32 vCPUs (AMD EPYC, Intel Xeon).", "LDA single point with optical matrix elements, in VASP, 6 runs (208 atoms): 4,674 to 11,329 s each on 32 vCPUs (AMD EPYC, Intel Xeon)."]}